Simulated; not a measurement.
{"formula": "LiGeSbTe3", "space_group": "P3m1", "property": "refractive index and optical absorption", "method": {"name": "r²SCAN with spin–orbit coupling, by independent particles, with the shift that would give HSE06's gap without the coupling, and without excitons, local fields or phonons", "program": "dft", "known_error": "In our tests it missed 15 measured gaps of compounds of Tl, Pb or Bi by 0.4 eV on average, mostly too low, and eight refractive indices were 4% too high."}, "notes": ["Each transition is smeared by 0.1 eV, which limits how well an onset is placed.", "The onsets share the error of HSE06's gap. In our tests on 150 semiconductors to which it gave 1 to 4 eV, HSE06 missed the measured gap by 0.3 eV on average, and was up to about 1 eV too narrow in ionic ones.", "The remaining notes are on the crystal's structure and ground state.", "Without spin–orbit coupling, a narrow gap in r²SCAN+rVV10 of a compound of Sb, Te, Hg or Tl can be too wide as well as too narrow.", "With spin–orbit coupling a gap in r²SCAN+rVV10 is usually too narrow, so it needn't be nearer the real one than the gap without."], "values": {"refractive_index_at_long_wavelengths": 5.11, "electronic_permittivity": 26.1, "refractive_index_at_589_nm": 6.15, "refractive_index_at_589_nm_by_polarisation": {"across c": 5.67, "along c": 7.3}, "birefringence_at_long_wavelengths": 0.578, "birefringence_at_589_nm": 1.628, "abbe_number": null, "onset_of_direct_absorption_at_1_per_μm_eV": 0.78, "onset_above_band_gap_eV": 0.08, "onset_of_direct_absorption_at_10_per_μm_eV": 1.29, "direct_absorption_at_589_nm_per_μm": 90, "efficiency_of_an_ideal_solar_cell_0.5_μm_thick_by_direct_absorption_percent": 21.7}, "structure": {"cell": {"a": 4.252, "c": 10.596}, "sites": [["Li", "1a", 0, 0, 0], ["Ge", "1b", "1/3", "2/3", 0.3136], ["Sb", "1c", "2/3", "1/3", 0.6677], ["Te", "1a", 0, 0, 0.4973], ["Te", "1b", "1/3", "2/3", 0.8433], ["Te", "1c", "2/3", "1/3", 0.1713]], "relaxed_in": "r²SCAN+rVV10", "starting_structure": "a calculated one from the Materials Project"}, "ground_state": {"method": "r²SCAN+rVV10", "program": "dft", "energy_above_hull_meV_per_atom": 34, "magnetic_order": "none"}, "notes_on_the_results": {"notes": ["Every transition is moved up by 0.22 eV, which without the coupling would make the least direct gap 1.19 eV, as in HSE06. The coupling narrows r²SCAN's least direct gap by 0.42 eV, to 0.55 eV, which the shift makes 0.77 eV. It narrows r²SCAN's band gap by 0.37 eV, and the same change turns the 1.07 eV in HSE06 into 0.71 eV.", "Some polarisation reaches 1 per μm at 0.77 eV, and at 0.99 eV all of them do, a spread of 0.22 eV. By axis, it is first reached at 0.77 eV across c and 0.99 eV along c.", "Up to 8 eV, the mean ε₂, smoothed by 0.1 eV, has a peak of 49 at 2.1 eV.", "Light of 589 nm lies above the direct gap, so the index there is the real part of a complex one, which we haven't tested and which can change fast with the wavelength. The mean index doesn't rise from 656 nm to 486, where it is 6.97 and 4.45, so it has no Abbe number.", "Sunlight (AM1.5G) offers 60.4 mA/cm² above the band gap of 0.71 eV, of which a film 500 nm thick on a mirror, with no reflection at its front, absorbs 55.0 by direct transitions. With only the radiative loss of a perfect absorber with that gap, a film's efficiency would be 21.7%.", "Without the coupling, by the same functional and shift, absorption would reach 1 per μm at 1.19 eV, which is 0.12 eV above its band gap of 1.07 eV; at 589 nm the absorption would be 96 per μm and the index 6.80; a film's efficiency would be 29.0%."]}, "run_times": {"this_property": ["r²SCAN single point, 2 runs (6 atoms): 6 s (81 k-points) and 28 s (243 k-points) on 4 vCPUs.", "r²SCAN single point with band energies, 6 runs (6 atoms, 144 k-points): from 7 s (bands at 21 k-points) to 26 s (bands at 123 k-points) on 4 vCPUs, summing to 76 s.", "HSE06 single point with band energies (6 atoms, 144 k-points, bands at 10 k-points): 47 s on 16 vCPUs (AMD EPYC).", "r²SCAN+SOC single point with band energies (6 atoms, 144 k-points, with a search for the band edges over many further k-points): 14 s on 16 vCPUs (Intel Xeon).", "r²SCAN+SOC single point with independent-particle optics (6 atoms, 144 k-points, 9,216-point k-mesh for the optics, 142 bands): 6.1 min on 16 vCPUs (Intel Xeon).", "r²SCAN single point with independent-particle optics (6 atoms, 144 k-points, 9,216-point k-mesh for the optics, 71 bands): 29 s on 16 vCPUs (AMD EPYC).", "r²SCAN single point with independent-particle optics (6 atoms, 243 k-points, 71 bands, k·p interpolation between the k-points): 42 s on 4 vCPUs (Intel Xeon).", "Together these used 2.2 vCPU-hours."]}}